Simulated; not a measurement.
{"formula": "Ni7(PO4)6", "space_group": "P-1", "property": "orbital make-up of the electronic states", "method": {"name": "r²SCAN+U (U = 2.4 eV on Ni), with Löwdin's projections of the states", "program": "our DFT code", "known_error": "In our tests on eleven compounds of Cr to Ni, VASP's U, which acts on other orbitals than our DFT code's, gave the d states 1 to 9 points more of the valence edge, in one made the lowest empty state another band's, and moved the d states' centre up by up to 0.4 eV and the anion's p down by up to 0.6 in the five where those were compared, while another choice of orbitals often changes a share by 10 to 60% of itself."}, "notes": ["Our DFT code projects the states on free atoms' orbitals, made orthogonal by Löwdin's method, and our own script averages over energy, so counts and shares are approximate.", "A shell's centre is the mean energy of the middle 80% of its filled states, over all its element's atoms, and its marks are the means around their 10% and 90% points. Its count includes its share of the bonds, so a formally empty shell has one too.", "What a shell has below the lowest energy that is counted, as in the 2s bands of N, O and F, is left out, so its count can be short.", "Energies are from the Fermi level, and states are counted down to −12 eV. A shell may have gaps between its marks, so its centre is a mean and needn't be a level. Weight in a distant band can pull a mark far out, and the centre too.", "The U lowers the filled states of the shell that it acts on and raises the empty ones, so these figures depend on its size.", "Densities of states are of both spins, and are converged to about 5%, except beside narrow peaks and in dips. Those at the Fermi level are averaged over about 0.1 eV, so beside a steep edge they take in its tail.", "The rest of the states lies in shells that aren't named, such as most elements' outer s, or in no orbital, as between the atoms. Most metals' empty p shells aren't projected on, so their neighbours' counts and shares take in part of that weight.", "The remaining notes are on the crystal's structure and ground state.", "r²SCAN+U can choose the wrong magnetic order, or give one to a crystal that really has none."], "caution": "The crystal's structure or ground state is in some doubt; see the notes after the results.", "structure": {"cell": {"a": 6.25, "b": 7.846, "c": 9.171, "alpha": 104.92, "beta": 108.49, "gamma": 100.94}, "sites": [["Ni", "1a", 0, 0, 0], ["Ni", "2i", 0.0484, 0.7148, 0.5176], ["Ni", "2i", 0.2639, 0.8042, 0.2734], ["Ni", "2i", 0.3842, 0.4564, 0.1119], ["P", "2i", 0.0941, 0.5933, 0.8351], ["P", "2i", 0.2316, 0.1355, 0.7737], ["P", "2i", 0.4003, 0.237, 0.3756], ["O", "2i", 0.0145, 0.1802, 0.6675], ["O", "2i", 0.0672, 0.5515, 0.6556], ["O", "2i", 0.1202, 0.7882, 0.9283], ["O", "2i", 0.1245, 0.5361, 0.1612], ["O", "2i", 0.2109, 0.9329, 0.7109], ["O", "2i", 0.2324, 0.1842, 0.9492], ["O", "2i", 0.2572, 0.2825, 0.4799], ["O", "2i", 0.2735, 0.0462, 0.2386], ["O", "2i", 0.3116, 0.5331, 0.9168], ["O", "2i", 0.367, 0.7656, 0.4972], ["O", "2i", 0.4597, 0.2511, 0.7722], ["O", "2i", 0.458, 0.3808, 0.3007]], "relaxed_in": "r²SCAN+U (U = 2.4 eV on Ni)", "starting_structure": "a calculated one from the Materials Project"}, "values": {"filled_shells": {"Ni 3d": {"electrons_per_atom": 8.1, "centre_eV": -2.91, "lower_mark_eV": -5.6, "upper_mark_eV": -1.1}, "P 3p": {"electrons_per_atom": 1.0, "centre_eV": -5.44, "lower_mark_eV": -7.0, "upper_mark_eV": -2.2}, "O 2p": {"electrons_per_atom": 5.0, "centre_eV": -3.36, "lower_mark_eV": -7.0, "upper_mark_eV": -0.7}}, "states_at_the_fermi_level_per_eV_per_atom": 0.26, "mean_states_per_eV_per_atom_in_ranges_from_the_fermi_level": {"−1.5 to 0 eV": 0.74, "−0.3 to 0 eV": 0.28, "0 to 0.3 eV": 0.25, "0 to 1.5 eV": 0.072}, "shares_at_the_fermi_level_percent": {"O 2p": 80, "Ni 3d": 18, "the rest": 2}, "states_at_the_fermi_level_per_eV_per_atom_of_its_element": {"Ni 3d": 0.24, "P 3p": 0.007, "O 2p": 0.31}}, "ground_state": {"method": "r²SCAN+U", "program": "our DFT code", "energy_above_hull_meV_per_atom": 86, "magnetic_order": "ferromagnetic", "kind_of_order_is_decided_in_this_method": false}, "notes_on_the_results": {"notes": ["Within 1.5 eV of the Fermi level the density of states, per eV and atom and averaged over about 0.1 eV, is highest (1.09) at −0.75 eV. Within 1.5 eV of the Fermi level it is lowest (0.000) at the upper end of that range.", "The remaining notes are on the crystal's structure and ground state.", "The magnetic order is undecided, since the lowest states are too close to rank with confidence.", "The electrons with a U may settle in several states, and this is the lowest that a search found in this cell.", "The ground state's Fermi level lies about 0.6 eV below a gap of about 2.5 eV, with 4 holes between them for every 37 atoms.", "The crystal comes out as a metal with its U, which suits insulators: a U favours moments, and an order of charges or orbitals that would open a gap can be missed."]}, "run_times": {"this_property": ["Our DFT code, r²SCAN+U single point with density of states (37 atoms, 175 k-points, 864-point k-mesh for the density of states, spin-polarised): 11 min on 16 vCPUs (AMD EPYC)."]}}